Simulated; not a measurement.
{"material": "amorphous Si₇₄B₂₁Zr₅ oxide", "family": "silicate glasses and oxynitrides", "design": {"base": "Si", "second": "Zr", "second_percent": 5, "third": "B", "third_percent": 21, "fourth": null, "fourth_percent": 0, "nitrogen": 0}, "nominal_atomic_percent": {"B": 7.25, "O": 65.46, "Si": 25.56, "Zr": 1.73}, "method": "The learned potential PET-MAD-S 1.6 cooled 6 melts of about 101 atoms (starting temperature 4400 to 4500 K) at 120 K/ps, with its pressure corrected to DFT's, to 45% of their starting temperature, and then to 300 K in a few ps. r²SCAN+rVV10 then relaxed each glass's atoms and volume at 0 K. Springs kept the hot anions from pairing. So fast a quench leaves more disorder than a real glass has, and the composition may really crystallise or unmix. VASP then calculated the cells in r²SCAN+rVV10 at one k-point, without spin. A cell counts as relaxed if no force is over 0.15 eV/Å. A learned potential proposes how the ions follow a strain or a field, and directions in which it slides are pinned. That can leave one cell's modulus a fifth too high. The moduli are Voigt's averages, an upper bound. Neighbours are counted within 1.32 times the cation's usual distance to its three nearest anions, and their means are over the cations. The mean bond length averages each kind of bond's median. The formation energy is from the elements' crystals and molecules, whose runs had their own cutoff and k-meshes, with no correction. The electrons' responses are plain r²SCAN's. The spectrum is of independent electrons on a finer mesh, with the empty bands raised by HSE06's shift. Tauc's line is fitted where α is 30,000 to 200,000 per cm, and no gap is given where it ends well below the cells' lowest transitions. The index is at 633 nm, from ε∞ in a finite field, with that spectrum's dispersion.", "check_against_measurements": {"summary": "Against measurements on dense films and bulk glasses of oxides and oxynitrides, this method's mean error, and its root-mean-square error in a change, were: density 1% low and 5% (45 cases); Young's modulus 18% low and 21% (29 cases); index 1% high and 3% (34 cases); dielectric constant κ 3% low and 37% (76 cases); Tauc gap 13% low and 23% (31 cases, and 1 with no value). Over amorphous materials of all sorts, they were 1% high and 2% for 50 bond lengths, and 1% high and 13% for 53 coordination numbers. No formation energy or thermal conductivity was compared.", "properties": {"density": {"bar": "met", "least_change_taken_as_resolved": "12%"}, "Young's modulus": {"bar": "missed, with an error in a change of 21% (23% among films), against a bar of 11% and 64% for predicting no change", "least_change_taken_as_resolved": "26%"}, "refractive index": {"bar": "missed, with an error in a change of 4.1% among films, against a bar of 3.5% and 19% for predicting no change", "least_change_taken_as_resolved": "7%"}, "dielectric constant κ": {"bar": "missed, with an error in a change of 37% (45% among films), against a bar of 15% and 90% for predicting no change", "least_change_taken_as_resolved": "45%"}, "Tauc gap": {"bar": "missed, with an error in a change of 23%, against a bar of 9% and 39% for predicting no change", "least_change_taken_as_resolved": "26%"}, "mean bond length": {"bar": "missed, with an error in a change of 2.7% among films, against a bar of 2% and 22% for predicting no change", "least_change_taken_as_resolved": "4%"}, "mean coordination number": {"bar": "missed, with an error in a change of 13% (15% among films), against a bar of 10% and 69% for predicting no change", "least_change_taken_as_resolved": "17%"}}}, "density_g_per_cm3": {"mean": 2.29, "standard_error": 0.062, "cells": 6}, "youngs_modulus_gpa": {"mean": 54.615, "standard_error": 3.695, "cells": 6}, "refractive_index": {"mean": 1.495, "standard_error": 0.019, "cells": 4}, "static_dielectric_constant": {"mean": 4.105, "standard_error": 0.17, "cells": 4}, "mean_coordination": {"mean": 3.813, "standard_error": 0.016, "cells": 6}, "mean_bond_length_angstrom": {"mean": 1.599, "standard_error": 0.004, "cells": 6}, "formation_energy_ev_per_atom": {"mean": -2.912, "standard_error": 0.009, "cells": 6}, "reuss_lower_bound_on_youngs_modulus_gpa": 39.826, "neighbours": {"B": {"O": {"number": 2.977, "median_distance_angstrom": 1.366}}, "O": {"B": {"number": 0.331, "median_distance_angstrom": 1.366}, "Si": {"number": 1.566, "median_distance_angstrom": 1.62}, "Zr": {"number": 0.116, "median_distance_angstrom": 1.985}}, "Si": {"O": {"number": 4.0, "median_distance_angstrom": 1.62}}, "Zr": {"O": {"number": 4.6, "median_distance_angstrom": 1.985}}}, "notes_on_the_results": {"remarks": ["HSE06's highest filled and lowest empty levels at Γ, which may be a defect's, lie 6.32, 6.58, 7.12, 7.08 eV apart in the cells. It puts the six levels on each side of the gap 1.24 eV further apart, on average, than r²SCAN does.", "No Tauc gap is given, since the fitted line ends below the cells' lowest transitions.", "The cells' own indices are 1.524, 1.495, 1.518, 1.439, and those cells' mean density is 2.294 g/cm³."]}, "run_times": ["melt and quench on the learned potential PET-MAD-S 1.6 (with VASP's single points, to correct its pressure), 6 runs (96 to 104 atoms): 6,264 to 8,417 s each on 4 vCPUs (AMD EPYC).", "r²SCAN+rVV10 relaxation in VASP, 6 runs (96 to 104 atoms): 225 to 974 s each on 16 vCPUs (AMD EPYC, Intel Xeon).", "r²SCAN response to a field in VASP, 4 runs (99 to 104 atoms): 1,346 to 2,334 s each on 16 vCPUs (AMD EPYC).", "r²SCAN response to a field in VASP (again, by damped steps, as the Born charges had missed their sum rule), 4 runs (99 to 104 atoms): 1,838 to 4,058 s each on 16 vCPUs (AMD EPYC, Intel Xeon).", "r²SCAN+rVV10 force constants in VASP, 4 runs (99 to 104 atoms): 618 to 1,129 s each on 16 vCPUs (AMD EPYC).", "r²SCAN+rVV10 elastic constants in VASP, 6 runs (96 to 104 atoms): 765 to 1,332 s each on 16 vCPUs (AMD EPYC, Intel Xeon).", "HSE06 levels in VASP, 4 runs (99 to 104 atoms): 126 to 274 s each on 16 vCPUs (AMD EPYC).", "r²SCAN optical spectrum in VASP, 4 runs (99 to 104 atoms): 475 to 863 s each on 16 vCPUs (AMD EPYC)."]}